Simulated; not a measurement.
{"series": "H replaced by Cl, on Ge(100)-(2×1), with one H on each dimer atom", "what_changes": "the coverage", "about": "These values are gathered from the members' own records, and the series may have further members that aren't given here. A pair of members is compared in the methods that have both. The methods disagree on it if two put it in opposite orders, each by more than any stated margin, and it's otherwise too close to tell if one is within that margin. Signs are counted likewise. A percentage is null where the mean size is within the margin. Agreement between methods doesn't show that they're right.", "quantities": [{"quantity": "the mean energy of H(surface) + HCl(g) → Cl(surface) + H₂(g), in eV"}, {"quantity": "the rise of the vacuum level over the slab's inside, in eV", "methods_and_checks": ["r²SCAN+rVV10, on the lowest structures that a search on learned potentials and DFT's relaxations found. A mean or a change counts from the starting surface. RPBE, rev-vdW-DF2 and HSE06 are single points on the r²SCAN+rVV10 structures and lattice, and of those only rev-vdW-DF2 has dispersion. The cell keeps the untreated lattice, so a modified layer can be strained. Energies have no zero-point, thermal or spin–orbit terms, and none is a barrier. Against measurements, r²SCAN+rVV10 overbound atoms on metals by a mean 12% of their bonds (28% for halogens), where RPBE erred by 5%, and its shifts of levels were off by 38%. Both missed our marks. No binding energy was checked on a semiconductor."], "members": [{"member": "0.8 per nm², or 1/8 for each (1×1) cell of the unreconstructed face", "r²SCAN+rVV10": 0.31, "RPBE": 0.29, "rev-vdW-DF2": 0.29, "HSE06": 0.32}, {"member": "1.6 per nm², or 1/4 for each (1×1) cell of the unreconstructed face", "r²SCAN+rVV10": 0.59, "RPBE": 0.57, "rev-vdW-DF2": 0.56, "HSE06": 0.62}, {"member": "3.1 per nm², or 1/2 for each (1×1) cell of the unreconstructed face", "r²SCAN+rVV10": 1.05, "RPBE": 1.0, "rev-vdW-DF2": 0.99, "HSE06": 1.09}, {"member": "4.7 per nm², or 3/4 for each (1×1) cell of the unreconstructed face", "r²SCAN+rVV10": 1.34, "RPBE": 1.27, "rev-vdW-DF2": 1.26, "HSE06": 1.41}, {"member": "6.3 per nm², or 1 for each (1×1) cell of the unreconstructed face", "r²SCAN+rVV10": 1.58, "RPBE": 1.49, "rev-vdW-DF2": 1.48, "HSE06": 1.67}], "agreement": {"margin": 0.03, "all methods": {"on_each_member's_sign": {"agree": 5, "disagree": 0}, "on_each_pair's_order": {"agree": 10, "disagree": 0}}, "RPBE against r²SCAN+rVV10": {"on_each_member's_sign": {"agree": 5, "disagree": 0}, "on_each_pair's_order": {"agree": 10, "disagree": 0}, "mean_difference": -0.05, "mean_absolute_difference_as_percent_of_the_mean_size": 5.1, "mean_absolute_difference_in_changes_between_members_as_percent_of_their_mean_size": 5.8}, "rev-vdW-DF2 against r²SCAN+rVV10": {"on_each_member's_sign": {"agree": 5, "disagree": 0}, "on_each_pair's_order": {"agree": 10, "disagree": 0}, "mean_difference": -0.058, "mean_absolute_difference_as_percent_of_the_mean_size": 6.0, "mean_absolute_difference_in_changes_between_members_as_percent_of_their_mean_size": 6.4}, "HSE06 against r²SCAN+rVV10": {"on_each_member's_sign": {"agree": 5, "disagree": 0}, "on_each_pair's_order": {"agree": 10, "disagree": 0}, "mean_difference": 0.048, "mean_absolute_difference_as_percent_of_the_mean_size": 4.9, "mean_absolute_difference_in_changes_between_members_as_percent_of_their_mean_size": 6.1}}}, {"quantity": "the energy to take off GeCl(g), in eV", "methods_and_checks": ["r²SCAN+rVV10. Each value is one local removal from the lowest structure that a search found, with ligands from within 5 Å. What stays behind was only relaxed, so a value is an upper bound, and can jump by several eV between members with the atom that was within reach and how well its hole heals. All the methods share those structures, so their agreement doesn't make such a jump a trend in etching. None has been checked against a measurement. RPBE, rev-vdW-DF2 and HSE06 are single points on the r²SCAN+rVV10 structures and lattice, and of those only rev-vdW-DF2 has dispersion. The cell keeps the untreated lattice, so a modified layer can be strained. Energies have no zero-point, thermal or spin–orbit terms, and none is a barrier."], "members": [{"member": "0.8 per nm², or 1/8 for each (1×1) cell of the unreconstructed face", "note": "Bonds cut: 3 Ge–Ge, 1 Ge–H and 1 Ge–Cl. It had none of its 1 ligand, and took 1 from other atoms.", "r²SCAN+rVV10": 4.92, "RPBE": 3.51, "rev-vdW-DF2": 4.16, "HSE06": 4.68}, {"member": "1.6 per nm², or 1/4 for each (1×1) cell of the unreconstructed face", "note": "Bonds cut: 3 Ge–Ge. It had 1 of its 1 ligand already.", "r²SCAN+rVV10": 5.12, "RPBE": 3.8, "rev-vdW-DF2": 4.42, "HSE06": 4.89}, {"member": "3.1 per nm², or 1/2 for each (1×1) cell of the unreconstructed face", "note": "Bonds cut: 3 Ge–Ge. It had 1 of its 1 ligand already.", "r²SCAN+rVV10": 5.08, "RPBE": 3.67, "rev-vdW-DF2": 4.34, "HSE06": 4.83}, {"member": "4.7 per nm², or 3/4 for each (1×1) cell of the unreconstructed face", "note": "Bonds cut: 3 Ge–Ge. It had 1 of its 1 ligand already.", "r²SCAN+rVV10": 4.8, "RPBE": 3.35, "rev-vdW-DF2": 3.99, "HSE06": 4.55}, {"member": "6.3 per nm², or 1 for each (1×1) cell of the unreconstructed face", "note": "Bonds cut: 3 Ge–Ge. It had 1 of its 1 ligand already. With the rest in its lowest known form it would be 4.51 eV in r²SCAN+rVV10.", "r²SCAN+rVV10": 4.74, "RPBE": 3.3, "rev-vdW-DF2": 3.93, "HSE06": 4.5}], "agreement": {"margin": 0.03, "all methods": {"on_each_member's_sign": {"agree": 5, "disagree": 0}, "on_each_pair's_order": {"agree": 10, "disagree": 0}}, "RPBE against r²SCAN+rVV10": {"on_each_member's_sign": {"agree": 5, "disagree": 0}, "on_each_pair's_order": {"agree": 10, "disagree": 0}, "mean_difference": -1.41, "mean_absolute_difference_as_percent_of_the_mean_size": 28.5, "mean_absolute_difference_in_changes_between_members_as_percent_of_their_mean_size": 27.9}, "rev-vdW-DF2 against r²SCAN+rVV10": {"on_each_member's_sign": {"agree": 5, "disagree": 0}, "on_each_pair's_order": {"agree": 10, "disagree": 0}, "mean_difference": -0.764, "mean_absolute_difference_as_percent_of_the_mean_size": 15.5, "mean_absolute_difference_in_changes_between_members_as_percent_of_their_mean_size": 27.9}, "HSE06 against r²SCAN+rVV10": {"on_each_member's_sign": {"agree": 5, "disagree": 0}, "on_each_pair's_order": {"agree": 10, "disagree": 0}, "mean_difference": -0.242, "mean_absolute_difference_as_percent_of_the_mean_size": 4.9, "mean_absolute_difference_in_changes_between_members_as_percent_of_their_mean_size": 4.8}}}, {"quantity": "the energy to take off GeCl₂(g), in eV", "methods_and_checks": ["r²SCAN+rVV10. Each value is one local removal from the lowest structure that a search found, with ligands from within 5 Å. What stays behind was only relaxed, so a value is an upper bound, and can jump by several eV between members with the atom that was within reach and how well its hole heals. All the methods share those structures, so their agreement doesn't make such a jump a trend in etching. None has been checked against a measurement. RPBE, rev-vdW-DF2 and HSE06 are single points on the r²SCAN+rVV10 structures and lattice, and of those only rev-vdW-DF2 has dispersion. The cell keeps the untreated lattice, so a modified layer can be strained. Energies have no zero-point, thermal or spin–orbit terms, and none is a barrier."], "members": [{"member": "1.6 per nm², or 1/4 for each (1×1) cell of the unreconstructed face", "note": "Bonds cut: 3 Ge–Ge, 1 Ge–H and 2 Ge–Cl. It had none of its 2 ligands, and took 2 from other atoms. With the rest in its lowest known form it would be 4.00 eV in r²SCAN+rVV10.", "r²SCAN+rVV10": 4.62, "RPBE": 3.2, "rev-vdW-DF2": 3.88, "HSE06": 4.31}, {"member": "3.1 per nm², or 1/2 for each (1×1) cell of the unreconstructed face", "note": "Bonds cut: 3 Ge–Ge, 1 Ge–H and 2 Ge–Cl. It had none of its 2 ligands, and took 2 from other atoms.", "r²SCAN+rVV10": 4.16, "RPBE": 2.63, "rev-vdW-DF2": 3.25, "HSE06": 3.72}, {"member": "4.7 per nm², or 3/4 for each (1×1) cell of the unreconstructed face", "note": "Bonds cut: 3 Ge–Ge and 1 Ge–Cl. It had 1 of its 2 ligands, and took 1 from other atoms.", "r²SCAN+rVV10": 3.81, "RPBE": 1.93, "rev-vdW-DF2": 2.76, "HSE06": 3.35}, {"member": "6.3 per nm², or 1 for each (1×1) cell of the unreconstructed face", "note": "Bonds cut: 3 Ge–Ge and 1 Ge–Cl. It had 1 of its 2 ligands, and took 1 from other atoms. With the rest in its lowest known form it would be 3.43 eV in r²SCAN+rVV10.", "r²SCAN+rVV10": 3.69, "RPBE": 1.76, "rev-vdW-DF2": 2.63, "HSE06": 3.2}], "agreement": {"margin": 0.03, "all methods": {"on_each_member's_sign": {"agree": 4, "disagree": 0}, "on_each_pair's_order": {"agree": 6, "disagree": 0}}, "RPBE against r²SCAN+rVV10": {"on_each_member's_sign": {"agree": 4, "disagree": 0}, "on_each_pair's_order": {"agree": 6, "disagree": 0}, "mean_difference": -1.69, "mean_absolute_difference_as_percent_of_the_mean_size": 41.5, "mean_absolute_difference_in_changes_between_members_as_percent_of_their_mean_size": 59.9}, "rev-vdW-DF2 against r²SCAN+rVV10": {"on_each_member's_sign": {"agree": 4, "disagree": 0}, "on_each_pair's_order": {"agree": 6, "disagree": 0}, "mean_difference": -0.94, "mean_absolute_difference_as_percent_of_the_mean_size": 23.1, "mean_absolute_difference_in_changes_between_members_as_percent_of_their_mean_size": 35.0}, "HSE06 against r²SCAN+rVV10": {"on_each_member's_sign": {"agree": 4, "disagree": 0}, "on_each_pair's_order": {"agree": 6, "disagree": 0}, "mean_difference": -0.425, "mean_absolute_difference_as_percent_of_the_mean_size": 10.4, "mean_absolute_difference_in_changes_between_members_as_percent_of_their_mean_size": 17.8}}}, {"quantity": "the energy to take off GeCl₄(g), in eV", "methods_and_checks": ["r²SCAN+rVV10. Each value is one local removal from the lowest structure that a search found, with ligands from within 5 Å. What stays behind was only relaxed, so a value is an upper bound, and can jump by several eV between members with the atom that was within reach and how well its hole heals. All the methods share those structures, so their agreement doesn't make such a jump a trend in etching. None has been checked against a measurement. RPBE, rev-vdW-DF2 and HSE06 are single points on the r²SCAN+rVV10 structures and lattice, and of those only rev-vdW-DF2 has dispersion. The cell keeps the untreated lattice, so a modified layer can be strained. Energies have no zero-point, thermal or spin–orbit terms, and none is a barrier."], "members": [{"member": "4.7 per nm², or 3/4 for each (1×1) cell of the unreconstructed face", "note": "Bonds cut: 3 Ge–Ge and 3 Ge–Cl. It had 1 of its 4 ligands, and took 3 from other atoms.", "r²SCAN+rVV10": 4.81, "RPBE": 2.94, "rev-vdW-DF2": 3.91, "HSE06": 4.21}, {"member": "6.3 per nm², or 1 for each (1×1) cell of the unreconstructed face", "note": "Bonds cut: 3 Ge–Ge and 3 Ge–Cl. It had 1 of its 4 ligands, and took 3 from other atoms.", "r²SCAN+rVV10": 4.59, "RPBE": 2.58, "rev-vdW-DF2": 3.66, "HSE06": 3.91}], "agreement": {"margin": 0.03, "all methods": {"on_each_member's_sign": {"agree": 2, "disagree": 0}, "on_each_pair's_order": {"agree": 1, "disagree": 0}}, "RPBE against r²SCAN+rVV10": {"on_each_member's_sign": {"agree": 2, "disagree": 0}, "on_each_pair's_order": {"agree": 1, "disagree": 0}, "mean_difference": -1.94, "mean_absolute_difference_as_percent_of_the_mean_size": 41.3, "mean_absolute_difference_in_changes_between_members_as_percent_of_their_mean_size": 63.6}, "rev-vdW-DF2 against r²SCAN+rVV10": {"on_each_member's_sign": {"agree": 2, "disagree": 0}, "on_each_pair's_order": {"agree": 1, "disagree": 0}, "mean_difference": -0.915, "mean_absolute_difference_as_percent_of_the_mean_size": 19.5, "mean_absolute_difference_in_changes_between_members_as_percent_of_their_mean_size": 13.6}, "HSE06 against r²SCAN+rVV10": {"on_each_member's_sign": {"agree": 2, "disagree": 0}, "on_each_pair's_order": {"agree": 1, "disagree": 0}, "mean_difference": -0.64, "mean_absolute_difference_as_percent_of_the_mean_size": 13.6, "mean_absolute_difference_in_changes_between_members_as_percent_of_their_mean_size": 36.4}}}]}